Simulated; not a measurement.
{"formula": "CsGaBr4", "space_group": "Pnma", "property": "band gap", "method": {"name": "HSE06, without phonons or spin–orbit coupling, but for the values that name the coupling", "program": "dft", "known_error": "In our tests on ten ionic halides to which it gave 4 to 6 eV, HSE06 was 1.1 to 2.6 eV narrower than the measured band gap."}, "values": {"band_gap_eV": 4.74, "gap_type": "direct", "valence_top_at": "Γ", "conduction_bottom_at": "Γ", "least_direct_gap_eV": 4.74, "band_gap_with_spin_orbit_eV": 4.67}, "structure": {"cell": {"a": 12.1, "b": 7.414, "c": 9.825}, "sites": [["Cs", "4c", 0.1807, 0.25, 0.1742], ["Ga", "4c", 0.0731, 0.25, 0.6922], ["Br", "4c", 0.2302, 0.25, 0.5551], ["Br", "4c", 0.4088, 0.25, 0.9302], ["Br", "8d", 0.0824, -0.0018, 0.8352]], "relaxed_in": "r²SCAN+rVV10", "starting_structure": "a calculated one from the Materials Project"}, "ground_state": {"method": "r²SCAN+rVV10", "program": "dft", "energy_above_hull_meV_per_atom": 10, "band_gap_eV": 3.99, "magnetic_order": "none"}, "notes_on_the_results": {"notes": ["The gap with spin–orbit coupling is HSE06's, less the 0.07 eV that the coupling takes from the gap in r²SCAN on this structure.", "The remaining notes are on the crystal's structure and ground state.", "The crystal lies 10 meV per atom above another structure of this formula, one built by analogy with a form of CsFeI₄, in space group P2_1/c."]}, "run_times": {"this_property": ["HSE06 single point with band energies (24 atoms, 8 k-points, bands at 4 k-points): 39 s on 32 vCPUs (AMD EPYC).", "r²SCAN single point (24 atoms, 12 k-points): 23 s on 4 vCPUs (AMD EPYC).", "r²SCAN single point (24 atoms, 54 k-points): 13 s on 16 vCPUs (AMD EPYC).", "r²SCAN single point with band energies, 2 runs (24 atoms, 12 k-points): 8 s (bands at 8 k-points) and 23 s (bands at 47 k-points) on 16 vCPUs (AMD EPYC).", "r²SCAN+SOC single point with band energies (24 atoms, 12 k-points, with a search for the band edges over many further k-points): 47 s on 16 vCPUs (AMD EPYC).", "Together these used 47 vCPU-minutes.", "Of these, the runs added for a study of the band edges with spin–orbit coupling (methods run: r²SCAN, r²SCAN+SOC) used 26 vCPU-minutes.", "A calculation may also rest on runs that weren't added for it."]}}